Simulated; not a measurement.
{"film": "amorphous Y₂Si₂O₇", "gas": "H₂O", "bond": "Si–O", "reaction": "Si–O + H₂O → Si–OH + H–O", "method": "Plane-wave PAW DFT in VASP 6.6.1, at Γ, in fixed periodic cells with one molecule and no spin. The learned potential PET-MAD, with D3(BJ), proposed paths from each bond's roomiest sides, chose the bonds that DFT repeats, and chose the optimiser's steps. r²SCAN+rVV10 converged every minimum and saddle on its own forces at 400 eV, and relaxed down both sides of each saddle. Vibrations, and the energies that an outcome or a doubt quotes, are also at those settings. The other energies are single points at those structures, at 600 eV and with harder PAW datasets for most non-metals, in r²SCAN+rVV10, r²SCAN, rev-vdW-DF2 and PBE0-D3(BJ), of which the last three may prefer other structures. The top and the products were also tried as a triplet and with opposed spins, in r²SCAN+rVV10.", "cells": "The film is modelled by 5 periodic cells, with no surface, which were chosen from 8 for a low energy and a wide gap. They were quenched from the melt, with springs to keep hot anions from pairing: 5 by the learned potential NEP89, under 1 GPa, at a median of about 9 K/ps. The learned potential PET-MAD-S 1.6 then annealed each briefly and kept whichever of 210 or more local disturbances lowered it, and r²SCAN+rVV10 relaxed it to zero stress. This record uses 3 of them, with their atoms relaxed again in VASP.", "atoms_in_a_cell": {"O": 70, "Si": 20, "Y": 20}, "check_against_measurements": "These reactions missed our check against the literature, which is thin, and covers only H₂O and H₂ at Si–O, Ge–O, Si–Si and Si–N. With zero-point energies, r²SCAN+rVV10's lowest energies of reaction were 0.5 to 1.6 eV under four measured enthalpies, in silica, a sodium silicate and amorphous silicon, with one sign right. That mean error of 1.1 eV, or 530% of their size, misses both our first mark of 35% and the looser 0.3 eV that replaced it. Looking afterwards, we found each measured value between our lowest and typical ones, so these quickly made cells' most strained bonds are probably weaker than those that such measurements see. Only two of three measured orders were right, as H₂ came out harder to free from silicon than from its nitride. Two barriers met their mark of 25% on average, which says little: H₂'s release from silicon was 36% too high, and SiO₂'s typical barrier for H₂O matched a value that a model only extrapolates from the growth of cracks.", "known_errors": "In 14 such reactions of small molecules, all four functionals put the top too low against CCSD(T), by 0.16 to 0.23 eV on average (12 to 18%). So their agreement doesn't bound the error, and a rate may be 10³ to 10⁴ times too high at 25 °C, though tunnelling would raise the true one. Their energies of reaction were 0.03 to 0.05 eV off (4 to 8%). At 26 bonds in films, none of them a sulphide or selenide, our second DFT code agreed in r²SCAN+rVV10 to about 0.01 eV (1 to 2%). So did a 2×2×2 mesh, but for In₂O₃ and silicon's Si–Si, where it was 0.05 to 0.08 eV higher (3 to 13%). The search can miss the molecule's lowest pose near a bond, which leaves a barrier too low. The rest is by the learned potential. In a cell twice as wide, tops moved by 0.05 eV on average (3%) and products by 0.08 eV (13%), mostly down. The choice of random bonds leaves a typical value unsure by about 0.2 eV (11% of a top, and 27% of an energy of reaction), and a lowest value depends on these cells' few most strained bonds. The search is less sure in a film with a metal. In three of six such cases, twice the effort found a top or products 0.3 to 0.4 eV lower (about half the lowest values' mean size). It moved medians by up to 0.4 eV (45% of their mean size) for H₂O, and by up to 1.9 eV (160%) for HBr in Al₂O₃, so a large molecule's typical values in a dense film mean little.", "definitions": "The molecule H–Y splits across one of the film's bonds M–X, to give M–Y and X–H. Here M is Si, X is O, and Y is the molecule's O. In a silicate X may have no second Si, so that the reaction there cuts no bridge between two Si. Energies over the free gas include the strain of making room in a cell of fixed volume, which a surface would spare, and which can outweigh the bonds' own energies in a dense film or for a large molecule. The molecule reacts alone, inside the film. A second molecule, a surface, a charge or a radical can lower the barrier greatly. Other reactions, as where H goes to an atom that isn't bonded to M, weren't searched, and may be easier or end lower. These products too may lie lower once they have moved further apart. The top is the path's highest saddle, and the barrier counts from the lowest minimum found before it, which is usually the intact molecule near the bond or bound to M. Its way through the film to that minimum isn't included, and may be the slower step. The potential also proposed other forms of the molecule and of the products near the path's two ends, and the ways between those and the path weren't followed. The energy of reaction is that of the products' lowest form found. Where the film relaxed lower once the gas was taken away, energies count from that. Rates are for one bond, by harmonic transition-state theory, with no tunnelling or back reaction. Only the molecule, M, X and X's own H vibrate, none more softly than 60 cm⁻¹. A prefactor goes with the barrier as given, and so holds the zero-point term. The rate at 1 bar is the rate once there times the chance that a molecule is there, in equilibrium with an ideal gas, and free energies have each gas at 1 bar. The film needn't last at these temperatures.", "search": "The cells have 240 such bonds. The potential searched 24 at random, and 24 more whose tops or products were their cell's lowest in a quicker look at the rest. At the random ones it found a saddle at 15, products that didn't last at 7, the molecule splitting at another bond first at 1 and other bonds reacting too or instead at 1. Those counts aren't DFT's.", "summary_eV": {"the lowest top over the free gas": {"r²SCAN+rVV10": -0.06, "r²SCAN": 0.17, "rev-vdW-DF2": 0.06, "PBE0-D3(BJ)": -0.1, "note": "Of the 6 bonds studied, the molecule splits at another bond first at 1. M and X stay bonded. With the gas taken from the path's start, the film relaxes to a form 0.38 eV over its first, so energies over the bare film may be too high by as much, and the barrier off by as much. The path's own end is only 0.14 eV under its top, so the way on to the products' lowest form may pass higher."}, "the barrier at the bond with the lowest top": {"r²SCAN+rVV10": 1.07, "r²SCAN": 1.05, "rev-vdW-DF2": 0.97, "PBE0-D3(BJ)": 0.94, "note": "Of the 6 bonds studied, the molecule splits at another bond first at 1. M and X stay bonded. With the gas taken from the path's start, the film relaxes to a form 0.38 eV over its first, so energies over the bare film may be too high by as much, and the barrier off by as much. The path's own end is only 0.14 eV under its top, so the way on to the products' lowest form may pass higher."}, "the lowest energy of reaction": {"r²SCAN+rVV10": -1.07, "r²SCAN": -0.81, "rev-vdW-DF2": -0.84, "PBE0-D3(BJ)": -0.96}, "a typical top over the free gas": {"r²SCAN+rVV10": 1.34, "r²SCAN": 1.61, "rev-vdW-DF2": 1.43, "PBE0-D3(BJ)": 1.42, "note": "It's over 2 bonds. The potential found a path of this reaction's own at only 15 of 24 random bonds. Of the 3 typical bonds studied, the molecule splits at another bond first at 1. A doubt at one of them: The path's stretches weren't all joined by saddles' own descents, so it may have a further hump. A doubt at one of them: The path's stretches weren't all joined by saddles' own descents, so it may have a further hump."}, "a typical barrier": {"r²SCAN+rVV10": 1.07, "r²SCAN": 1.07, "rev-vdW-DF2": 1.02, "PBE0-D3(BJ)": 1.03, "note": "It's over 2 bonds. The potential found a path of this reaction's own at only 15 of 24 random bonds. Of the 3 typical bonds studied, the molecule splits at another bond first at 1. A doubt at one of them: The path's stretches weren't all joined by saddles' own descents, so it may have a further hump. A doubt at one of them: The path's stretches weren't all joined by saddles' own descents, so it may have a further hump."}, "a typical energy of reaction": {"r²SCAN+rVV10": 0.65, "r²SCAN": 0.92, "rev-vdW-DF2": 0.79, "PBE0-D3(BJ)": 0.73, "note": "It's over 3 bonds. The potential found a path of this reaction's own at only 15 of 24 random bonds. M and X stay bonded at 1 of them."}}, "methods_agree_on": {"the sign of the lowest energy of reaction": true, "the sign of a typical energy of reaction": true, "the order of the bonds' tops": true, "the order of their energies of reaction": true}, "bonds": [{"cell": 1, "atoms_M_and_X": [72, 26], "chosen_for": "low products", "outcome": "The path has 3 saddles. On the way H rests on another atom than X. The barrier counts from another minimum of the molecule's, which lies 1.25 eV under the path's start. The molecule rests on another atom than M, and the barrier includes its move from there, where it may split more easily. With the rest of the film held, the reacting atoms have no unstable vibration at the top, so their softest stands in for it, and any rate is rougher. The products' lowest form is 0.21 eV under the path's own end.", "over_the_free_gas_and_the_bare_film_eV": {"before the top": {"r²SCAN+rVV10": -0.32, "r²SCAN": -0.06, "rev-vdW-DF2": -0.09, "PBE0-D3(BJ)": -0.24}, "top": {"r²SCAN+rVV10": 1.19, "r²SCAN": 1.46, "rev-vdW-DF2": 1.24, "PBE0-D3(BJ)": 1.28}, "products": {"r²SCAN+rVV10": -1.07, "r²SCAN": -0.81, "rev-vdW-DF2": -0.84, "PBE0-D3(BJ)": -0.96}}, "barrier_eV": {"r²SCAN+rVV10": 1.51, "r²SCAN": 1.52, "rev-vdW-DF2": 1.33, "PBE0-D3(BJ)": 1.52}, "r²SCAN+rVV10": {"zero-point_energies_to_add_eV": {"before the top": 0.11, "top": 0.07, "products": 0.12}, "each_step's_start,_saddle_and_end_over_the_path's_start,_at_the_search's_settings,_eV": [[0.0, 0.23, -0.72], [-0.72, -0.68, -1.03], [-1.03, -0.65, -1.81]], "bare_film": {"M's_neighbours_Å": "O 1.61, O 1.62, O 1.64, O 1.70", "X's_neighbours_Å": "Si 1.70, Si 1.72, Y 2.42", "angles_at_X_from_M_degrees": [128, 139], "distances_Å": {"M–X": 1.7}, "Bader_charges": {"M": 3.22, "X": -1.65}, "gap_at_Γ_eV": {"r²SCAN+rVV10": 4.9, "PBE0-D3(BJ)": 6.87}}, "before the top": {"distances_Å": {"M–X": 1.68, "M–Y": 3.44, "Y–H": 0.98, "X–H": 5.52}, "Bader_charges": {"M": 3.23, "X": -1.65, "Y": -1.35, "H": 0.64}, "Y's_neighbours_Å": "H 0.98, H 1.02, Y 2.39, Y 2.79", "other_bonds_changed": {"made": {"O–Y": 1, "Y–O(Y)": 1}, "parted": {"O–Y": 1}}, "gap_at_Γ_eV": {"r²SCAN+rVV10": 4.87, "PBE0-D3(BJ)": 6.84}}, "top": {"distances_Å": {"M–X": 2.21, "M–Y": 1.77, "Y–H": 1.32, "X–H": 2.41}, "Bader_charges": {"M": 3.2, "X": -1.56, "Y": -1.45, "H": 0.64}, "other_bonds_changed": {"made": {"O–H(H)": 1, "Y–O(Y)": 1}}, "gap_at_Γ_eV": {"r²SCAN+rVV10": 4.82, "PBE0-D3(BJ)": 6.79}}, "products": {"distances_Å": {"M–X": 3.44, "M–Y": 1.68, "Y–H": 2.79, "X–H": 1.01}, "Bader_charges": {"M": 3.22, "X": -1.52, "Y": -1.5, "H": 0.67}, "Y's_neighbours_Å": "H 0.99, Si 1.68, Y 2.44", "other_bonds_changed": {"made": {"Y–O(Y)": 1}}, "gap_at_Γ_eV": {"r²SCAN+rVV10": 4.84, "PBE0-D3(BJ)": 6.77}}, "atoms_about_M_at_the_top_Å": "Si(M) 0.00 0.00 0.00; O 1.51 0.36 -0.51; O -0.85 1.02 0.98; O 0.26 -1.26 1.04; O(Y) -0.83 0.80 -1.34; O(X) -0.76 -1.63 -1.28; H -0.45 1.73 -1.32; H(H) -0.32 0.41 -2.50; Si -0.83 -1.99 1.96; Y -2.91 1.52 -0.11; O 0.12 -0.19 -3.31; O 1.74 -2.29 -1.84; Si -0.80 -1.57 -2.93; Y 2.37 -0.28 -2.56; O -1.92 -2.79 1.04; O -0.20 3.14 -1.94; Y -2.90 -2.25 -0.96; O -2.32 -1.10 -3.21; O -2.74 2.24 -2.39; Si -1.52 3.12 -2.97; O -0.25 -2.85 -3.75; O -1.15 2.43 -4.37", "rates": {"25 °C": {"log10_prefactor_per_s": 13.1, "log10_rate_once_there_per_s": -12.4, "log10_rate_at_1_bar_per_s": -16.6, "its_range_over_the_methods": [-21.1, -16.6], "free_energy_of_reaction_eV": -0.49}, "400 °C": {"log10_prefactor_per_s": 12.6, "log10_rate_once_there_per_s": 1.4, "log10_rate_at_1_bar_per_s": -5.3, "its_range_over_the_methods": [-7.3, -5.3], "free_energy_of_reaction_eV": 0.18}, "900 °C": {"log10_prefactor_per_s": 12.5, "log10_rate_once_there_per_s": 6.0, "log10_rate_at_1_bar_per_s": -1.3, "its_range_over_the_methods": [-2.5, -1.3], "free_energy_of_reaction_eV": 1.04}}}}, {"cell": 1, "atoms_M_and_X": [75, 65], "chosen_for": "being typical", "outcome": "By DFT, the molecule splits at another bond first, so only these products are given, as DFT relaxed them from the potential's. M and X stay bonded in the products.", "over_the_free_gas_and_the_bare_film_eV": {"products": {"r²SCAN+rVV10": 0.96, "r²SCAN": 1.22, "rev-vdW-DF2": 1.15, "PBE0-D3(BJ)": 0.97}}, "r²SCAN+rVV10": {"zero-point_energies_to_add_eV": {"products": 0.16}, "bare_film": {"M's_neighbours_Å": "O 1.62, O 1.62, O 1.63, O 1.66", "X's_neighbours_Å": "Si 1.62, Y 2.27, Y 2.32", "angles_at_X_from_M_degrees": [96, 122], "distances_Å": {"M–X": 1.62}, "Bader_charges": {"M": 3.21, "X": -1.56}, "gap_at_Γ_eV": {"r²SCAN+rVV10": 4.9, "PBE0-D3(BJ)": 6.87}}, "products": {"distances_Å": {"M–X": 1.79, "M–Y": 1.83, "Y–H": 3.13, "X–H": 0.99}, "Bader_charges": {"M": 3.23, "X": -1.46, "Y": -1.46, "H": 0.65}, "Y's_neighbours_Å": "H 0.99, Si 1.83, Y 2.28, Y 2.28", "other_bonds_changed": {"made": {"Y–O(Y)": 2}}, "gap_at_Γ_eV": {"r²SCAN+rVV10": 4.89, "PBE0-D3(BJ)": 6.86}}, "atoms_about_M_in_the_products_Å": "Si(M) 0.00 0.00 0.00; O -0.60 -0.60 1.40; O 0.85 -1.20 -0.75; O 1.08 1.18 0.64; O(X) 0.00 0.93 -1.53; O(Y) -1.72 -0.25 -0.57; H(H) 0.95 0.85 -1.78; H -2.17 0.62 -0.68; Y -1.02 -1.26 -2.48; Si 2.26 0.83 1.77; O -1.93 1.80 1.47; Y -2.64 -1.74 0.89; O -1.83 -2.80 -0.93; O -0.80 3.46 -0.21; O -2.90 1.97 -0.91; Y -0.04 3.02 -2.31; O 2.08 1.38 -2.92; O 0.71 -0.65 -3.83; O -2.45 0.39 -3.20; O 1.76 3.53 -1.19; O -4.04 0.26 1.23; Si 1.23 0.83 -4.23; Si 3.70 1.22 -2.67; O -4.42 -1.43 -0.99; O 0.06 1.95 -4.38", "rates": {"25 °C": {"free_energy_of_reaction_eV": 1.59}, "400 °C": {"free_energy_of_reaction_eV": 2.27}, "900 °C": {"free_energy_of_reaction_eV": 3.16}}}}, {"cell": 2, "atoms_M_and_X": [80, 28], "chosen_for": "being typical", "outcome": "The path has one saddle. The molecule rests on another atom than M, and the barrier includes its move from there, where it may split more easily. With the rest of the film held, the reacting atoms have no unstable vibration at the top, so their softest stands in for it, and any rate is rougher. The products' lowest form is 0.22 eV under the path's own end.", "over_the_free_gas_and_the_bare_film_eV": {"before the top": {"r²SCAN+rVV10": 0.52, "r²SCAN": 0.79, "rev-vdW-DF2": 0.65, "PBE0-D3(BJ)": 0.7}, "top": {"r²SCAN+rVV10": 1.18, "r²SCAN": 1.44, "rev-vdW-DF2": 1.29, "PBE0-D3(BJ)": 1.26}, "products": {"r²SCAN+rVV10": 0.64, "r²SCAN": 0.91, "rev-vdW-DF2": 0.74, "PBE0-D3(BJ)": 0.79}}, "barrier_eV": {"r²SCAN+rVV10": 0.65, "r²SCAN": 0.65, "rev-vdW-DF2": 0.64, "PBE0-D3(BJ)": 0.56}, "r²SCAN+rVV10": {"zero-point_energies_to_add_eV": {"before the top": 0.11, "top": 0.11, "products": 0.12}, "bare_film": {"M's_neighbours_Å": "O 1.61, O 1.63, O 1.65, O 1.66", "X's_neighbours_Å": "Si 1.66, Y 2.20, Y 2.29", "angles_at_X_from_M_degrees": [99, 126], "distances_Å": {"M–X": 1.66}, "Bader_charges": {"M": 3.21, "X": -1.55}, "gap_at_Γ_eV": {"r²SCAN+rVV10": 4.62, "PBE0-D3(BJ)": 6.63}}, "before the top": {"distances_Å": {"M–X": 1.7, "M–Y": 2.84, "Y–H": 1.03, "X–H": 1.46}, "Bader_charges": {"M": 3.21, "X": -1.54, "Y": -1.37, "H": 0.63}, "Y's_neighbours_Å": "H 1.02, H 1.03, Y 2.40, Y 2.44", "other_bonds_changed": {"made": {"O–Y": 3, "Y–O(Y)": 2}, "parted": {"O–Y": 4}}, "gap_at_Γ_eV": {"r²SCAN+rVV10": 4.81, "PBE0-D3(BJ)": 6.8}}, "top": {"distances_Å": {"M–X": 2.45, "M–Y": 1.8, "Y–H": 2.48, "X–H": 0.99}, "Bader_charges": {"M": 3.19, "X": -1.36, "Y": -1.47, "H": 0.6}, "other_bonds_changed": {"made": {"O–Y": 3, "Y–O(Y)": 2}, "parted": {"O–Y": 4}}, "gap_at_Γ_eV": {"r²SCAN+rVV10": 4.67, "PBE0-D3(BJ)": 6.68}}, "products": {"distances_Å": {"M–X": 3.2, "M–Y": 1.68, "Y–H": 2.86, "X–H": 0.99}, "Bader_charges": {"M": 3.21, "X": -1.37, "Y": -1.52, "H": 0.62}, "Y's_neighbours_Å": "H 0.99, Si 1.68, Y 2.31", "other_bonds_changed": {"made": {"O–Y": 6, "O–Si": 1, "Y–O(Y)": 1}, "parted": {"O–Y": 7}}, "gap_at_Γ_eV": {"r²SCAN+rVV10": 4.78, "PBE0-D3(BJ)": 6.76}}, "atoms_about_M_at_the_top_Å": "Si(M) 0.00 0.00 0.00; O 1.58 -0.14 0.19; O -0.52 -1.09 -1.08; O -1.11 -0.29 1.16; O(Y) -0.10 1.71 0.55; O(X) -0.46 1.46 -1.91; H 0.03 2.48 -0.04; H(H) -1.19 2.06 -1.64; Y -2.35 1.59 1.33; Y 2.18 1.71 1.59; Y -1.70 -0.22 -2.82; O 2.32 2.32 -0.58; O 0.52 -0.91 -3.42; Y 1.15 2.96 -2.49; O -2.53 3.22 -0.73; O 0.93 2.84 3.03; O -1.46 3.44 2.15; O 0.00 4.25 -0.89; O -3.10 1.50 -3.18; Si -1.61 4.55 -1.00; O -1.20 3.09 -4.13", "rates": {"25 °C": {"log10_prefactor_per_s": 12.6, "log10_rate_once_there_per_s": 1.6, "log10_rate_at_1_bar_per_s": -16.9, "its_range_over_the_methods": [-21.4, -16.9], "free_energy_of_reaction_eV": 1.21}, "400 °C": {"log10_prefactor_per_s": 13.0, "log10_rate_once_there_per_s": 8.1, "log10_rate_at_1_bar_per_s": -5.2, "its_range_over_the_methods": [-7.2, -5.2], "free_energy_of_reaction_eV": 1.86}, "900 °C": {"log10_prefactor_per_s": 13.1, "log10_rate_once_there_per_s": 10.3, "log10_rate_at_1_bar_per_s": -1.0, "its_range_over_the_methods": [-2.2, -1.0], "free_energy_of_reaction_eV": 2.69}}}, "doubts": ["Some of these results are doubtful; see the notes after them."], "notes_on_the_results": {"doubts": ["The path's stretches weren't all joined by saddles' own descents, so it may have a further hump."]}}, {"cell": 2, "atoms_M_and_X": [87, 29], "chosen_for": "being typical", "outcome": "The path has 2 saddles. The molecule rests on another atom than M, and the barrier includes its move from there, where it may split more easily.", "over_the_free_gas_and_the_bare_film_eV": {"before the top": {"r²SCAN+rVV10": 0.02, "r²SCAN": 0.28, "rev-vdW-DF2": 0.17, "PBE0-D3(BJ)": 0.09}, "top": {"r²SCAN+rVV10": 1.5, "r²SCAN": 1.77, "rev-vdW-DF2": 1.58, "PBE0-D3(BJ)": 1.59}, "products": {"r²SCAN+rVV10": 0.35, "r²SCAN": 0.62, "rev-vdW-DF2": 0.47, "PBE0-D3(BJ)": 0.44}}, "barrier_eV": {"r²SCAN+rVV10": 1.48, "r²SCAN": 1.49, "rev-vdW-DF2": 1.41, "PBE0-D3(BJ)": 1.5}, "r²SCAN+rVV10": {"zero-point_energies_to_add_eV": {"before the top": 0.14, "top": 0.06, "products": 0.11}, "top's_imaginary_wavenumber_with_the_rest_of_the_film_held_per_cm": 220, "each_step's_start,_saddle_and_end_over_the_path's_start,_at_the_search's_settings,_eV": [[0.0, 1.48, 1.16], [1.14, 1.32, 0.31]], "bare_film": {"M's_neighbours_Å": "O 1.61, O 1.64, O 1.64, O 1.67", "X's_neighbours_Å": "Si 1.64, Y 2.19, Y 2.31", "angles_at_X_from_M_degrees": [97, 124], "distances_Å": {"M–X": 1.64}, "Bader_charges": {"M": 3.22, "X": -1.54}, "gap_at_Γ_eV": {"r²SCAN+rVV10": 4.62, "PBE0-D3(BJ)": 6.63}}, "before the top": {"distances_Å": {"M–X": 1.67, "M–Y": 3.3, "Y–H": 1.01, "X–H": 1.48}, "Bader_charges": {"M": 3.22, "X": -1.54, "Y": -1.34, "H": 0.67}, "Y's_neighbours_Å": "H 0.98, H 1.01, Y 2.29", "other_bonds_changed": {"made": {"Y–O(Y)": 1}, "parted": {"O–Y": 1}}, "gap_at_Γ_eV": {"r²SCAN+rVV10": 4.59, "PBE0-D3(BJ)": 6.59}}, "top": {"distances_Å": {"M–X": 1.74, "M–Y": 2.21, "Y–H": 1.51, "X–H": 1.02}, "Bader_charges": {"M": 3.2, "X": -1.51, "Y": -1.37, "H": 0.69}, "other_bonds_changed": {"made": {"Y–O(Y)": 1}, "parted": {"O–Y": 1}}, "gap_at_Γ_eV": {"r²SCAN+rVV10": 4.56, "PBE0-D3(BJ)": 6.58}}, "products": {"distances_Å": {"M–X": 3.47, "M–Y": 1.8, "Y–H": 2.78, "X–H": 1.02}, "Bader_charges": {"M": 3.22, "X": -1.38, "Y": -1.47, "H": 0.64}, "Y's_neighbours_Å": "H 0.99, Si 1.80, Y 2.37, Y 2.51", "other_bonds_changed": {"made": {"O–Y": 3, "O–Si(M)": 1, "Y–O(Y)": 2}, "parted": {"O–Y": 4}}, "gap_at_Γ_eV": {"r²SCAN+rVV10": 4.71, "PBE0-D3(BJ)": 6.7}}, "atoms_about_M_at_the_top_Å": "Si(M) 0.00 0.00 0.00; O -0.13 -0.25 -1.59; O -0.12 1.62 0.41; O 1.48 -0.18 0.85; O(X) -1.63 -0.38 0.48; H(H) -1.48 -1.28 0.94; O(Y) -0.14 -1.97 1.00; O 2.30 1.21 -1.19; H 0.22 -2.79 0.63; Si 2.52 -1.48 0.58; Y -2.09 1.42 1.67; Y 0.74 -1.50 3.11; O -2.81 2.21 -0.18; O -3.27 0.22 -1.92; O 2.24 -2.55 1.74; Y -3.19 -1.85 -1.02; O -1.57 -3.63 -0.61; O -1.26 -1.28 3.68; O -3.05 -2.56 1.19; O -4.46 0.10 0.38; Si -2.18 -3.93 0.97; O -1.04 -4.46 1.95", "rates": {"25 °C": {"log10_prefactor_per_s": 14.1, "log10_rate_once_there_per_s": -11.0, "log10_rate_at_1_bar_per_s": -21.5, "its_range_over_the_methods": [-26.0, -21.5], "free_energy_of_reaction_eV": 0.92}, "400 °C": {"log10_prefactor_per_s": 13.7, "log10_rate_once_there_per_s": 2.6, "log10_rate_at_1_bar_per_s": -7.0, "its_range_over_the_methods": [-9.0, -7.0], "free_energy_of_reaction_eV": 1.59}, "900 °C": {"log10_prefactor_per_s": 13.6, "log10_rate_once_there_per_s": 7.2, "log10_rate_at_1_bar_per_s": -1.9, "its_range_over_the_methods": [-3.1, -1.9], "free_energy_of_reaction_eV": 2.45}}}, "doubts": ["Some of these results are doubtful; see the notes after them."], "notes_on_the_results": {"doubts": ["The path's stretches weren't all joined by saddles' own descents, so it may have a further hump."]}}, {"cell": 3, "atoms_M_and_X": [79, 12], "chosen_for": "a low top", "outcome": "The path has one saddle. The molecule rests on another atom than M, and the barrier includes its move from there, where it may split more easily. M and X stay bonded in the products.", "over_the_free_gas_and_the_bare_film_eV": {"before the top": {"r²SCAN+rVV10": -1.13, "r²SCAN": -0.87, "rev-vdW-DF2": -0.91, "PBE0-D3(BJ)": -1.04}, "top": {"r²SCAN+rVV10": 0.22, "r²SCAN": 0.47, "rev-vdW-DF2": 0.34, "PBE0-D3(BJ)": 0.25}, "products": {"r²SCAN+rVV10": 0.12, "r²SCAN": 0.37, "rev-vdW-DF2": 0.24, "PBE0-D3(BJ)": 0.13}}, "barrier_eV": {"r²SCAN+rVV10": 1.35, "r²SCAN": 1.34, "rev-vdW-DF2": 1.25, "PBE0-D3(BJ)": 1.29}, "r²SCAN+rVV10": {"zero-point_energies_to_add_eV": {"before the top": 0.11, "top": 0.09, "products": 0.14}, "top's_imaginary_wavenumber_with_the_rest_of_the_film_held_per_cm": 87, "bare_film": {"M's_neighbours_Å": "O 1.62, O 1.63, O 1.63, O 1.64", "X's_neighbours_Å": "Si 1.62, Y 2.20, Y 2.45", "angles_at_X_from_M_degrees": [94, 126], "distances_Å": {"M–X": 1.62}, "Bader_charges": {"M": 3.22, "X": -1.57}, "gap_at_Γ_eV": {"r²SCAN+rVV10": 4.72, "PBE0-D3(BJ)": 6.71}}, "before the top": {"distances_Å": {"M–X": 1.63, "M–Y": 3.09, "Y–H": 0.97, "X–H": 2.57}, "Bader_charges": {"M": 3.22, "X": -1.57, "Y": -1.33, "H": 0.63}, "Y's_neighbours_Å": "H 0.97, H 1.02, Y 2.55, Y 2.67", "other_bonds_changed": {"made": {"Y–O(Y)": 2}}, "gap_at_Γ_eV": {"r²SCAN+rVV10": 4.74, "PBE0-D3(BJ)": 6.73}}, "top": {"distances_Å": {"M–X": 1.71, "M–Y": 2.16, "Y–H": 1.73, "X–H": 1.0}, "Bader_charges": {"M": 3.21, "X": -1.49, "Y": -1.38, "H": 0.66}, "other_bonds_changed": {"made": {"Y–O(Y)": 1}, "parted": {"O–Y": 1}}, "gap_at_Γ_eV": {"r²SCAN+rVV10": 4.57, "PBE0-D3(BJ)": 6.53}}, "products": {"distances_Å": {"M–X": 1.74, "M–Y": 1.83, "Y–H": 2.04, "X–H": 0.97}, "Bader_charges": {"M": 3.23, "X": -1.46, "Y": -1.44, "H": 0.64}, "Y's_neighbours_Å": "H 0.98, Si 1.83, Y 2.27", "other_bonds_changed": {"made": {"Y–O(Y)": 1}, "parted": {"O–Y": 1}}, "gap_at_Γ_eV": {"r²SCAN+rVV10": 4.6, "PBE0-D3(BJ)": 6.59}}, "atoms_about_M_at_the_top_Å": "Si(M) 0.00 0.00 0.00; O 0.28 -0.88 1.34; O -0.96 -0.40 -1.26; O 1.53 -0.02 -0.75; O(X) -0.03 1.71 0.10; H(H) -0.86 1.80 0.64; O(Y) -1.81 0.43 1.09; H -2.45 0.66 0.39; Y -1.84 -1.82 1.54; Y -1.11 1.49 -2.56; Y 1.82 2.87 0.71; O -2.75 1.90 -1.06; O -0.65 3.65 -2.02; O 0.46 3.74 2.29; O -3.66 -0.98 2.37; O -1.78 2.74 3.32", "rates": {"25 °C": {"log10_prefactor_per_s": 12.8, "log10_rate_once_there_per_s": -9.9, "log10_rate_at_1_bar_per_s": -9.9, "its_range_over_the_methods": [-9.9, -8.3], "free_energy_of_reaction_eV": 0.72}, "400 °C": {"log10_prefactor_per_s": 12.8, "log10_rate_once_there_per_s": 2.7, "log10_rate_at_1_bar_per_s": 2.2, "its_range_over_the_methods": [0.5, 2.2], "free_energy_of_reaction_eV": 1.36}, "900 °C": {"log10_prefactor_per_s": 12.8, "log10_rate_once_there_per_s": 7.0, "log10_rate_at_1_bar_per_s": 3.4, "its_range_over_the_methods": [2.3, 3.4], "free_energy_of_reaction_eV": 2.19}}}}, {"cell": 3, "atoms_M_and_X": [81, 46], "chosen_for": "a low top", "outcome": "The path has 2 saddles. The barrier counts from another minimum of the molecule's, which lies 0.17 eV under the path's start. The molecule rests on another atom than M, and the barrier includes its move from there, where it may split more easily. With the rest of the film held, the reacting atoms have no unstable vibration at the top, so their softest stands in for it, and any rate is rougher. The products' lowest form is 0.24 eV under the path's own end. M and X stay bonded in the products.", "over_the_free_gas_and_the_bare_film_eV": {"before the top": {"r²SCAN+rVV10": -1.13, "r²SCAN": -0.87, "rev-vdW-DF2": -0.91, "PBE0-D3(BJ)": -1.04}, "top": {"r²SCAN+rVV10": -0.06, "r²SCAN": 0.17, "rev-vdW-DF2": 0.06, "PBE0-D3(BJ)": -0.1}, "products": {"r²SCAN+rVV10": -0.41, "r²SCAN": -0.18, "rev-vdW-DF2": -0.31, "PBE0-D3(BJ)": -0.49}}, "barrier_eV": {"r²SCAN+rVV10": 1.07, "r²SCAN": 1.05, "rev-vdW-DF2": 0.97, "PBE0-D3(BJ)": 0.94}, "r²SCAN+rVV10": {"zero-point_energies_to_add_eV": {"before the top": 0.11, "top": 0.09, "products": 0.11}, "each_step's_start,_saddle_and_end_over_the_path's_start,_at_the_search's_settings,_eV": [[0.0, 0.37, 0.26], [0.27, 0.9, 0.77]], "bare_film": {"M's_neighbours_Å": "O 1.57, O 1.63, O 1.64, O 1.68", "X's_neighbours_Å": "Si 1.57, Y 2.13", "angles_at_X_from_M_degrees": [139], "distances_Å": {"M–X": 1.57}, "Bader_charges": {"M": 3.22, "X": -1.56}, "gap_at_Γ_eV": {"r²SCAN+rVV10": 4.72, "PBE0-D3(BJ)": 6.71}}, "before the top": {"distances_Å": {"M–X": 1.57, "M–Y": 3.35, "Y–H": 1.02, "X–H": 3.37}, "Bader_charges": {"M": 3.22, "X": -1.56, "Y": -1.33, "H": 0.67}, "Y's_neighbours_Å": "H 0.97, H 1.02, Y 2.56, Y 2.67", "other_bonds_changed": {"made": {"Y–O(Y)": 2}}, "gap_at_Γ_eV": {"r²SCAN+rVV10": 4.74, "PBE0-D3(BJ)": 6.73}}, "top": {"distances_Å": {"M–X": 1.65, "M–Y": 2.26, "Y–H": 1.86, "X–H": 0.99}, "Bader_charges": {"M": 3.22, "X": -1.5, "Y": -1.38, "H": 0.68}, "other_bonds_changed": {"made": {"O–Y": 2, "Y–O(Y)": 1}, "parted": {"O–Y": 3}}, "gap_at_Γ_eV": {"r²SCAN+rVV10": 4.75, "PBE0-D3(BJ)": 6.71}}, "products": {"distances_Å": {"M–X": 1.7, "M–Y": 1.78, "Y–H": 2.7, "X–H": 1.02}, "Bader_charges": {"M": 3.24, "X": -1.5, "Y": -1.48, "H": 0.66}, "Y's_neighbours_Å": "H 0.98, Si 1.78, Y 2.32", "other_bonds_changed": {"made": {"O–Y": 2, "Y–O(Y)": 1}, "parted": {"O–Y": 3}}, "gap_at_Γ_eV": {"r²SCAN+rVV10": 4.73, "PBE0-D3(BJ)": 6.69}}, "atoms_about_M_at_the_top_Å": "Si(M) 0.00 0.00 0.00; O 0.93 -0.26 1.29; O -1.58 -0.33 0.24; O(X) 0.67 -0.11 -1.51; O -0.21 1.69 0.08; H(H) 0.79 -1.09 -1.64; O(Y) 0.33 -2.22 -0.24; H 1.10 -2.42 0.33; Si 2.54 -0.58 1.23; O 3.13 0.21 -0.06; Y -1.74 -2.69 0.44; Y 0.01 0.60 -3.58; O -0.19 -1.85 -3.42; O 2.87 -2.16 -2.74; O -1.19 -4.61 -0.36", "rates": {"25 °C": {"log10_prefactor_per_s": 12.8, "log10_rate_once_there_per_s": -5.2, "log10_rate_at_1_bar_per_s": -5.2, "its_range_over_the_methods": [-5.2, -3.1], "free_energy_of_reaction_eV": 0.16}, "400 °C": {"log10_prefactor_per_s": 12.8, "log10_rate_once_there_per_s": 4.8, "log10_rate_at_1_bar_per_s": 4.2, "its_range_over_the_methods": [2.6, 4.6], "free_energy_of_reaction_eV": 0.83}, "900 °C": {"log10_prefactor_per_s": 12.8, "log10_rate_once_there_per_s": 8.2, "log10_rate_at_1_bar_per_s": 4.5, "its_range_over_the_methods": [3.5, 4.7], "free_energy_of_reaction_eV": 1.69}}}, "doubts": ["Some of these results are doubtful; see the notes after them."], "notes_on_the_results": {"doubts": ["With the gas taken from the path's start, the film relaxes to a form 0.38 eV over its first, so energies over the bare film may be too high by as much, and the barrier off by as much.", "The path's own end is only 0.14 eV under its top, so the way on to the products' lowest form may pass higher."]}}], "run_times": ["r²SCAN+rVV10 relaxation of the film alone, in VASP, 3 runs (110 atoms): 250 to 1,769 s each on 16 vCPUs (AMD EPYC).", "a search for the reaction's paths with the learned potential PET-MAD and D3(BJ), 3 runs (113 atoms): 5,554 to 10,694 s each on 8 vCPUs (AMD EPYC, Intel Xeon).", "r²SCAN+rVV10 search for the saddle and its two sides, in VASP, with the learned potential PET-MAD choosing the steps, 6 runs (113 atoms): 1,644 to 6,908 s each on 16 vCPUs (AMD EPYC, Intel Xeon).", "r²SCAN+rVV10 relaxation of the products, in VASP, with the learned potential PET-MAD choosing the steps, 6 runs (113 atoms): 296 to 914 s each on 16 vCPUs (AMD EPYC, Intel Xeon).", "single points in r²SCAN+rVV10, then rev-vdW-DF2, then r²SCAN, then PBE0-D3(BJ), in VASP, 20 runs (3 to 113 atoms): 158 to 2,858 s each on 16 vCPUs (AMD EPYC, Intel Xeon).", "r²SCAN+rVV10 vibrations of the reacting atoms, by finite differences, in VASP, 22 runs (110 to 113 atoms): 880 to 3,988 s each on 16 vCPUs (AMD EPYC, Intel Xeon).", "r²SCAN+rVV10 single points with no spin, opposed spins and as a triplet, in VASP, 11 runs (113 atoms): 508 to 1,138 s each on 16 vCPUs (AMD EPYC, Intel Xeon).", "r²SCAN+rVV10 relaxation of the film once the gas is taken out, in VASP, with the learned potential PET-MAD choosing the steps, 6 runs (110 atoms): 429 to 1,144 s each on 16 vCPUs (AMD EPYC, Intel Xeon).", "r²SCAN+rVV10 relaxation and vibrations of the free gas, in VASP (3 atoms): 507 s on 16 vCPUs (Intel Xeon)."]}